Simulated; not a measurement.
{"formula": "MnMo2O8", "space_group": "P-1", "property": "magnetocrystalline anisotropy and orbital moments", "method": {"name": "r²SCAN with spin–orbit coupling, in the projected form, by second variation", "program": "dft", "known_error": "On insulators with first-row d³ or high-spin d⁵ ions in our tests, it missed the measured anisotropy by up to 0.35 meV per magnetic atom. On eight of those in the DFT code, second variation missed by up to 0.13 meV, which was half of that crystal's measured value, and gave the wrong sign for one with a tiny anisotropy. r²SCAN has no unique form for spins that can tilt. On 60 random magnets with small cells, in the DFT code but with older PAW data and coarser k-meshes, the spin–orbit part in its multicollinear form, which we trust less, differed from the projected form's by a median of 21%, and had the other sign for 6. In the projected form, second variation came within 10% of self-consistent runs for 56 of the 58 of those that had both."}, "notes": ["These values belong to the calculated collinear order, which may well not be the real one, and another order would have others.", "In the calculated order, spins are opposed in all of the Mn–Mn pairs at 4.74 Å and in none at 5.02 Å. The real crystal's pattern can be another.", "Spin–orbit coupling is added to the collinear state by second variation. In r²SCAN the spin moments within atomic spheres are Mn ±2.48 μB. This calculation leaves out the U, so its moments and gap differ from the ground state's. Without spin–orbit coupling, and on a rough k-mesh, the gap is about 2.2 eV.", "The anisotropy is for 0 K, and includes the dipolar energy. We haven't tested the orbital moments against measurements.", "The remaining notes are on the crystal's structure and ground state.", "In our tests on oxides, the gap in r²SCAN with a U missed measured ones by 0.5 eV on average, and was about as often too wide as too narrow.", "r²SCAN+U+rVV10 can choose the wrong magnetic order, or give one to a crystal that really has none."], "caution": "Some of these results are doubtful; see the notes after them.", "values": {"anisotropy_constant_MJ_per_m3": 0.091, "anisotropy_energy_meV_per_magnetic_atom": 0.078, "easy_axis": "[−0.18 −0.54 1]", "hard_axis": "[−0.34 1 0.02]", "direction_is_clear_of_the_known_error": false, "orbital_moments_μB": {"spins along [−0.18 −0.54 1]": {"Mn": -0.018}, "spins along [1 0.02 0.05]": {"Mn": -0.016}}}, "structure": {"cell": {"a": 4.739, "b": 5.024, "c": 6.63, "alpha": 65.93, "beta": 79.1, "gamma": 74.49}, "sites": [["Mn", "1a", 0, 0, 0], ["Mo", "2i", 0.2578, 0.3412, 0.1964], ["O", "2i", 0.0992, 0.3744, 0.8436], ["O", "2i", 0.1226, 0.0129, 0.2515], ["O", "2i", 0.3549, 0.3028, 0.4373], ["O", "2i", 0.3666, 0.7486, 0.9703]], "relaxed_in": "r²SCAN+U+rVV10 (U = 1.7 eV on Mn and 2.7 eV on Mo)", "starting_structure": "a calculated one from the Alexandria database"}, "ground_state": {"method": "r²SCAN+U+rVV10", "program": "dft", "energy_above_hull_meV_per_atom": 68, "magnetic_order": "antiferromagnetic", "kind_of_order_is_decided_in_this_method": false}, "notes_on_the_results": {"notes": ["The easiest direction comes out as [−0.18 −0.54 1]. Spins along [1 0.02 0.05] cost 0.078 meV per magnetic atom more, and along [−0.34 1 0.02], the hardest, 0.170. The barrier between the first two is K = 0.091 MJ/m³. In our tests on insulators semilocal functionals have missed by as much as this K, so which direction is easiest is in some doubt.", "In meV per magnetic atom, the energy along [1 0.02 0.05] less that along [−0.18 −0.54 1] is made of +0.071 from spin–orbit coupling in second variation and +0.007 from the dipolar fields between the atoms (without a sample's shape). Half the change in each element's spin–orbit energy is Mn +0.055, Mo +0.015, O +0.001. That splits what two elements cause together equally between them, and would add up to the first part if second order were exact.", "Orbital moments are means over a site's atoms, projected on orthogonalised (Löwdin) atomic orbitals, in second variation, and positive where parallel to the atom's spin.", "The dipolar part is summed over the spin density of the run without spin–orbit coupling. It leaves out each atom's field on itself, taking an atom to be all the points that lie nearest to it. With touching spheres as the atoms, it would be +0.009 meV per magnetic atom, in place of +0.007.", "In its projected form, r²SCAN sees the spin density only along the direction that is being tested, so a tilt of the spins away from that direction has no exchange field.", "The finest k-mesh has 360 points, with a smearing of 0.05 eV. The directions are compared by their free energies at that smearing. The PAW data and the cutoff, of 594 eV, are the defaults of the DFT code.", "The remaining notes are on the crystal's structure and ground state.", "The magnetic order is undecided, since the lowest states are too close to rank with confidence.", "The gap depends on the order: in r²SCAN+U+rVV10 and on the same k-points, another state, with a net moment of 3.0 μB per formula unit, has a gap that is 0.11 eV narrower."]}, "run_times": {"this_property": ["r²SCAN single point (22 atoms, 45 k-points, spin-polarised): 41 s on 4 vCPUs (Intel Xeon).", "NumPy and SciPy, dipolar sum over the spin density: 22 s on 4 vCPUs (Intel Xeon).", "r²SCAN single point with force-theorem magnetic anisotropy, continued from the converged state (22 atoms, 45 k-points, 360-point k-mesh for the non-self-consistent bands, spin-polarised): 18 min on 4 vCPUs (Intel Xeon).", "Together these used 78 vCPU-minutes."]}}